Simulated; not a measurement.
{"formula": "TaRu6Ga5", "space_group": "Cmmm", "property": "Mössbauer parameters", "of": {"nucleus": "99Ru"}, "method": {"name": "r²SCAN", "program": "dft", "known_error": "In our tests its isomer shifts missed 11 measured ones by 0.06 mm/s on average, of a range of 1.9."}, "notes": ["The parameters are for atoms at rest. Velocities are for the γ ray of 89.4 keV. The coupling is eQVzz, for the excited level's tabulated quadrupole moment Q of +231 mb (Stone, IAEA, INDC(NDS)-0833, 2021). A site's number counts its element's sites in the structure's order.", "The isomer shift is against Ru metal, from the density at the nucleus by a straight line that is fitted to the measured shifts of 11 sites. Four of those are complex ions, which we calculated in salts of our own choice. We haven't compared this nucleus's calculated couplings with measured ones.", "Spin–orbit coupling is left out, which can move the gradients at and beside Ta. In our tests it moved some heavy elements' by next to nothing, and Bi's in Bi₂Se₃ by over half."], "values": {"sites": {"Ru1": {"isomer_shift_mm_per_s": -0.46, "quadrupole_coupling_mm_per_s": 0.11, "Vzz_1e21_V_per_m2": 1.4, "asymmetry": 0.71, "Vzz_axis": "along a"}, "Ru2": {"isomer_shift_mm_per_s": -0.54, "quadrupole_coupling_mm_per_s": 0.11, "Vzz_1e21_V_per_m2": 1.36, "asymmetry": 0.4, "Vzz_axis": "at 57° to its shortest bond (to Ga)"}}, "mean_isomer_shift_mm_per_s": -0.51}, "structure": {"cell": {"a": 4.285, "b": 12.778, "c": 6.059}, "sites": [["Ta", "2a", 0, 0, 0], ["Ru", "4l", 0, 0.5, 0.2579], ["Ru", "8n", 0, 0.1701, 0.2517], ["Ga", "2d", 0, 0, 0.5], ["Ga", "4i", 0, 0.3364, 0], ["Ga", "4j", 0, 0.335, 0.5]], "relaxed_in": "r²SCAN", "starting_structure": "a calculated one from the Alexandria database"}, "ground_state": {"method": "r²SCAN", "program": "dft", "energy_above_hull_meV_per_atom": 0, "magnetic_order": "none"}, "notes_on_the_results": {"notes": ["At Ru1, a coarser mesh of k-points changes the quadrupole coupling by 0.01 mm/s.", "At Ru2, a coarser mesh of k-points changes the quadrupole coupling by 0.02 mm/s.", "By Löwdin's projections, Ru1's d orbitals hold 7.50 electrons, and dxy + dx²−y² − (dxz + dyz)/2 − dz² is +0.04, with z along the axis of Vzz; Ru2's d orbitals hold 7.50 electrons, and dxy + dx²−y² − (dxz + dyz)/2 − dz² is +0.03, with z along the axis of Vzz. These counts move charge from anions to cations, so they compare only between sites with like neighbours, and to about 0.03 electron. A positive imbalance makes Vzz more positive, but uneven p orbitals, which aren't counted, often outweigh it."]}, "run_times": {"this_property": ["r²SCAN single point with electric field gradients (12 atoms, 1,050 k-points): 16 s on 16 vCPUs (AMD EPYC).", "r²SCAN single point with electric field gradients (12 atoms, 540 k-points): 39 s on 4 vCPUs (AMD EPYC).", "r²SCAN single point (12 atoms, 540 k-points): 43 s on 4 vCPUs (AMD EPYC).", "Together these used 9.7 vCPU-minutes."]}}